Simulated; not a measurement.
{"formula": "Ca2Ni2Ga", "space_group": "C2/c", "property": "relaxed structure and formation energy", "method": {"name": "r²SCAN", "program": "dft", "known_error": "On alloys and other crystals with few anions or none in our tests, it missed measured formation enthalpies by 0.05 eV per atom and volumes by 1.5% on average. Its competing phases and elements may have used any of our builds. Put on one zero, their energies agreed within 0.13 meV per atom in nine of ten, but about one magnetic run in fifty ended in another state."}, "notes": ["A learned potential took the relaxation's first steps, and DFT finished it. No distortion of lower symmetry was looked for, except any that an order of spins or orbitals brings, so the crystal may be unstable against one.", "The hull is built from a list of measured and predicted phases of these elements, in the same method. Most of those were relaxed by a learned potential and then loosely by DFT, which in a few left the potential's cell as it was.", "In our tests the cohesive energies of 22 transition metals missed by 0.4 eV per atom on average, and a compound carries its elements' errors in proportion.", "The states at the Fermi level are averaged over about 0.1 eV.", "The formation energy is relative to fcc Ca, ferromagnetic fcc Ni and α-Ga."], "values": {"formation_energy_eV_per_atom": -0.335, "energy_above_hull_meV_per_atom": 0, "cohesive_energy_eV_per_atom": 3.6, "band_gap_eV": 0.0, "states_at_fermi_level_per_eV_per_atom": 0.39, "unenhanced_sommerfeld_coefficient_mJ_per_K2_per_mol_of_atoms": 0.93, "density_g_per_cm3": 4.66, "volume_Å3_per_atom": 19.04, "magnetic_order": "none", "dimensions_of_bonding": 3, "is_polar": false, "nearest_neighbours_Å": {"Ni–Ga": 2.42, "Ca–Ni": 2.92}, "neighbours": {"Ca": "6 Ni at 2.92 to 3.01 Å, 4 Ga at 3.18 to 3.36 Å and 5 Ca at 3.43 to 3.52 Å", "Ni": "2 Ga at 2.42 and 2.47 Å, 2 Ni at 2.57 and 2.85 Å and 6 Ca at 2.92 to 3.01 Å", "Ga": "4 Ni (2 at 2.42 and 2 at 2.47 Å) and 8 Ca at 3.18 to 3.36 Å [icosahedron]"}, "shortest_distances_of_other_pairs_Å": {"Ga–Ga": 3.97}, "lowest_mixture_of_other_formulas": [{"formula": "Ca3Ni4Ga2", "space_group": "C2/m", "share_of_atoms": 0.6, "formation_energy_eV_per_atom": -0.363, "structure_is_from": "OQMD"}, {"formula": "Ca3Ni2Ga2", "space_group": "Pbcm", "share_of_atoms": 0.233, "formation_energy_eV_per_atom": -0.414, "structure_is_by_analogy": true}, {"formula": "Ca3Ni2", "space_group": "C2/m", "share_of_atoms": 0.167, "formation_energy_eV_per_atom": -0.102, "structure_is_from": "our own calculations"}], "energy_above_that_mixture_meV_per_atom": -3}, "structure": {"cell": {"a": 9.274, "b": 5.584, "c": 7.517, "beta": 101.97}, "sites": [["Ca", "8f", 0.1496, 0.132, 0.1485], ["Ni", "8f", 0.1307, 0.3648, 0.5031], ["Ga", "4e", 0, 0.6146, 0.25]], "relaxed_in": "r²SCAN", "before_relaxation": {"source": "a calculated one from the Alexandria database", "space_group": "C2/c", "cell": {"a": 9.376, "b": 5.623, "c": 7.588, "beta": 102.12}, "sites": [["Ca", "8f", 0.1496, 0.1319, 0.1484], ["Ni", "8f", 0.1317, 0.3649, 0.5032], ["Ga", "4e", 0, 0.6162, 0.25]]}}, "notes_on_the_results": {"notes": ["Another structure of this formula, one from OQMD in space group Immm, lies 5 meV per atom above the crystal, which counts as a tie, and has nearly the same volume.", "The relaxed crystal is itself among the listed phases, one built by analogy with a form of Ca₂Pd₂Ga.", "No lower state came from starting with parallel spins."]}, "run_times": {"relaxation_and_ground_state": ["The learned potential PET-OMat, first guess at the structure, which DFT may not use (10 atoms): 8 s on 4 vCPUs (AMD EPYC).", "r²SCAN single point, 2 runs (10 atoms): 10 s (48 k-points, spin-polarised) and 10 s (192 k-points, light settings) on 4 vCPUs (AMD EPYC).", "r²SCAN single point, 3 runs (10 atoms): from 6 s (486 k-points) to 9 s (192 k-points, spin-polarised, light settings) on 16 vCPUs (AMD EPYC), summing to 23 s.", "r²SCAN relaxation (10 atoms, 196 k-points, 5 steps): 8 s on 16 vCPUs (AMD EPYC).", "r²SCAN single point with band energies (10 atoms, 240 k-points, bands at 320 k-points): 15 s on 16 vCPUs (AMD EPYC).", "Together these used 14 vCPU-minutes."]}}